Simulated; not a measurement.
{"formula": "BaHfPt", "space_group": "P4/nmm", "property": "relaxed structure and formation energy", "method": {"name": "r²SCAN", "program": "dft", "known_error": "On alloys and other crystals with few anions or none in our tests, it missed measured formation enthalpies by 0.05 eV per atom and volumes by 1.5% on average. Its competing phases and elements may have used any of our builds. Put on one zero, their energies agreed within 0.13 meV per atom in nine of ten, but about one magnetic run in fifty ended in another state."}, "notes": ["A learned potential took the relaxation's first steps, and DFT finished it. No distortion of lower symmetry was looked for, except any that an order of spins or orbitals brings, so the crystal may be unstable against one.", "The values with spin–orbit coupling rest on a further run, with no atom moved. All the others leave it out.", "The hull is built from a list of measured and predicted phases of these elements, in the same method. Most of those were relaxed by a learned potential and then loosely by DFT, which in a few left the potential's cell as it was.", "In our tests the cohesive energies of 22 transition metals missed by 0.4 eV per atom on average, and a compound carries its elements' errors in proportion.", "The states at the Fermi level are averaged over about 0.1 eV.", "The formation energy is relative to bcc Ba, hcp Hf and fcc Pt.", "Our list of phases has no other structure of this formula, so none was compared."], "structure": {"origin_choice": 2, "cell": {"a": 4.754, "c": 7.546}, "sites": [["Ba", "2c", 0.25, 0.25, 0.3735], ["Hf", "2a", 0.75, 0.25, 0], ["Pt", "2c", 0.25, 0.25, 0.8349]], "relaxed_in": "r²SCAN", "before_relaxation": {"source": "a calculated one from the Alexandria database", "space_group": "P4/nmm", "origin_choice": 2, "cell": {"a": 4.771, "c": 7.617}, "sites": [["Ba", "2c", 0.25, 0.25, 0.3697], ["Hf", "2a", 0.75, 0.25, 0], ["Pt", "2c", 0.25, 0.25, 0.8352]]}}, "values": {"formation_energy_eV_per_atom": -0.75, "energy_above_hull_meV_per_atom": 65, "cohesive_energy_eV_per_atom": 5.44, "band_gap_eV": 0.0, "states_at_fermi_level_per_eV_per_atom": 1.0, "unenhanced_sommerfeld_coefficient_mJ_per_K2_per_mol_of_atoms": 2.35, "density_g_per_cm3": 9.95, "volume_Å3_per_atom": 28.42, "magnetic_order": "none", "formation_energy_with_spin_orbit_eV_per_atom": -0.748, "band_gap_with_spin_orbit_eV": 0.0, "states_at_fermi_level_with_spin_orbit_per_eV_per_atom": 1.02, "dimensions_of_bonding": 3, "is_polar": false, "nearest_neighbours_Å": {"Hf–Pt": 2.68, "Ba–Pt": 3.48}, "neighbours": {"Ba": "5 Pt (1 at 3.48 and 4 at 3.71 Å), 4 Hf at 3.69 Å and 4 Ba at 3.87 Å", "Hf": "4 Pt at 2.68 Å, 4 Hf at 3.36 Å and 4 Ba at 3.69 Å", "Pt": "4 Hf at 2.68 Å and 5 Ba (1 at 3.48 and 4 at 3.71 Å)"}, "lowest_mixture_of_other_formulas": [{"formula": "HfPt", "space_group": "Cmcm", "share_of_atoms": 0.667, "formation_energy_eV_per_atom": -1.221, "structure_is_from": "the Materials Project"}, {"formula": "Ba", "share_of_atoms": 0.333}], "energy_above_that_mixture_meV_per_atom": 65}, "notes_on_the_results": {"notes": ["No lower state came from starting with parallel or opposed spins."]}, "run_times": {"relaxation_and_ground_state": ["The learned potential PET-MAD, first guess at the structure, which DFT may not use (6 atoms): 13 s on 4 vCPUs (AMD EPYC).", "r²SCAN single point, 16 runs: from 7 s (6 atoms, 192 k-points, light settings) to 35 s (12 atoms, 128 k-points, spin-polarised, light settings) on 4 vCPUs (AMD EPYC), summing to 4.7 min.", "r²SCAN single point (12 atoms, 128 k-points, spin-polarised, light settings): 22 s on 16 vCPUs (AMD EPYC).", "r²SCAN relaxation (6 atoms, 216 k-points, 5 steps): 16 s on 4 vCPUs (AMD EPYC).", "r²SCAN single point with band energies (6 atoms, 256 k-points, bands at 144 k-points): 17 s on 4 vCPUs (AMD EPYC).", "r²SCAN single point with density of states (6 atoms, 108 k-points, 864-point k-mesh for the density of states): 14 s on 4 vCPUs (AMD EPYC).", "r²SCAN+SOC single point with density of states (6 atoms, 108 k-points, 864-point k-mesh for the density of states): 14 s on 16 vCPUs (AMD EPYC).", "Together these used 33 vCPU-minutes."]}}